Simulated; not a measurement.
{"formula": "ZrGeF6", "space_group": "Cmme", "property": "band gap", "method": {"name": "HSE06, without phonons or spin–orbit coupling, but for the values that name the coupling", "program": "dft"}, "notes": ["Coordinates of k are in the reciprocal axes of the conventional cell."], "caution": "The crystal's structure or ground state is in some doubt; see the notes after the results.", "structure": {"cell": {"a": 7.236, "b": 11.092, "c": 5.272}, "sites": [["Zr", "4a", 0.25, 0, 0], ["Ge", "4g", 0, 0.25, 0.4365], ["F", "8m", 0, 0.0664, 0.8252], ["F", "16o", 0.1766, 0.1358, 0.2495]], "relaxed_in": "r²SCAN+rVV10", "starting_structure": "a guess, made by putting other elements into another crystal's structure, and relaxing or resizing it with learned potentials"}, "values": {"band_gap_eV": 5.93, "gap_type": "direct", "valence_top_at": "zone-boundary point k = (0, 1, 0)", "conduction_bottom_at": "zone-boundary point k = (0, 1, 0)", "least_direct_gap_eV": 5.93, "band_gap_with_spin_orbit_eV": 5.93}, "ground_state": {"method": "r²SCAN+rVV10", "program": "dft", "energy_above_hull_meV_per_atom": 43, "band_gap_eV": 4.85, "magnetic_order": "none"}, "notes_on_the_results": {"notes": ["Spin–orbit coupling doesn't change the gap in r²SCAN on this structure, and so is taken not to change HSE06's.", "The remaining notes are on the crystal's structure and ground state.", "Another structure of this formula, one built by analogy with a form of ZrSnF₆, in space group P2/c, lies 25 meV per atom below the crystal."], "on_the_method": {"known_error": "In our tests on ten ionic halides to which it gave 4 to 6 eV, HSE06 was 1.1 to 2.6 eV narrower than the measured band gap."}}, "run_times": {"this_property": ["HSE06 single point with band energies (16 atoms, 36 k-points, bands at 8 k-points): 16 s on 16 vCPUs (AMD EPYC).", "r²SCAN single point, 2 runs (16 atoms): 8 s (48 k-points) and 13 s (192 k-points) on 4 vCPUs (AMD EPYC).", "r²SCAN single point with band energies (16 atoms, 48 k-points, bands at 70 k-points): 8 s on 16 vCPUs (AMD EPYC).", "r²SCAN single point with band energies (16 atoms, 48 k-points, bands at 18 k-points): 9 s on 4 vCPUs (AMD EPYC).", "r²SCAN+SOC single point with band energies (16 atoms, 48 k-points, with a search for the band edges over many further k-points): 12 s on 16 vCPUs (AMD EPYC).", "Together these used 12 vCPU-minutes.", "Of these, the runs added for a study of the band edges with spin–orbit coupling (methods run: r²SCAN, r²SCAN+SOC) used 7.3 vCPU-minutes.", "A calculation may also rest on runs that weren't added for it."]}}